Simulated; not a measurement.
{"formula": "ZnSn2F6", "space_group": "P2_1/c", "property": "lattice thermal conductivity", "of": {"temperature_K": 300}, "method": {"name": "the phonons' Boltzmann equation with three-phonon, four-phonon and isotope scattering, and wave-like tunnelling between branches, on forces from r²SCAN", "program": "The DFT code, phono3py 4.13 and FourPhonon 1.3, with our own scripts for the force constants", "known_error": "In our test of r²SCAN near 300 K on 7 crystals with such strongly damped phonons, it was typically a factor of 1.4 from the measured value, and mostly too low."}, "notes": ["The crystal is taken as perfectly ordered, and any mixing of its elements on one kind of site, as in a solid solution, would usually lower the conductivity, and greatly if their masses differ widely.", "The conductivity is a mean over directions, for the perfect lattice as it is at 0 K, whether or not that survives to this temperature.", "The force constants were fitted to the forces in 78 randomly displaced supercells, with Born charges found by perturbation theory with r²SCAN.", "The strongest bonds set the cubic forces' share, which says little of a loosely held atom.", "The carriers' medians are weighted by the heat that each mode carries, and that of the free path needn't be the product of the other two. These medians follow whichever modes still carry the heat, so more scattering can raise them.", "Branches are counted from the lowest at each wavevector.", "The phonons' mesh has 441 wavevectors, and a listed mode's share of the heat is that of all its equivalent wavevectors together. The modes nearest Γ also stand for the longer waves that the mesh misses, so their shares, and those of the lowest frequencies, depend on the mesh. The four-phonon rates are sampled at random, so the lifetime and share of a mode that is scattered mostly that way can be far off.", "Tunnelling between branches is in the conductivity, and is left out of the shares of the heat and of the medians.", "An element's sites are numbered in the order in which the structure lists them.", "Wavevectors q are in the reciprocal axes of the conventional cell.", "The values leave out spin–orbit coupling.", "The remaining notes are on the crystal's structure and ground state.", "The gap of a halide in r²SCAN is typically 25 to 35% too narrow, by our tests."], "caution": "Some of these results are doubtful; see the notes after them.", "structure": {"cell": {"a": 5.561, "b": 7.785, "c": 9.165, "beta": 124.12}, "sites": [["Zn", "2a", 0, 0, 0], ["Sn", "4e", 0.2749, 0.1281, 0.7435], ["F", "4e", 0.1853, 0.11, 0.2384], ["F", "4e", 0.2889, 0.6965, 0.6062], ["F", "4e", 0.2969, 0.1322, 0.9807]], "relaxed_in": "r²SCAN", "starting_structure": "a calculated one from the Alexandria database"}, "values": {"conductivity_W_per_m_K": 0.87, "conductivity_by_axis_W_per_m_K": {"a": 1.2, "b": 0.69, "c": 0.71}, "principal_conductivities_W_per_m_K": [0.64, 0.69, 1.3], "isotopically_pure_conductivity_W_per_m_K": 0.87, "conductivity_in_100_nm_grains_W_per_m_K": 0.79, "conductivity_by_axis_within_one_100_nm_grain_W_per_m_K": {"a": 1.1, "b": 0.63, "c": 0.66}, "frequency_below_which_heat_is_carried_in_100_nm_grains_cm-1": {"50%": 30, "90%": 171}, "percent_of_heat_by_the_lowest_three_branches_in_100_nm_grains": 59, "lattice_thermal_diffusivity_mm2_per_s": 0.43, "isochoric_heat_capacity_MJ_per_m3_K": 2.02, "heat_carriers": {"median_free_path_nm": 6.5, "median_speed_km_per_s": 1.3, "median_lifetime_ps": 4.9, "percent_of_heat_capacity_that_carries_half_the_heat": 1.4}, "frequency_below_which_heat_is_carried_cm-1": {"50%": 27, "90%": 158}, "percent_of_heat_by_frequency_cm-1": {"0 to 50": 75, "50 to 100": 8, "100 to 150": 6, "150 to 200": 4, "200 to 250": 1, "250 to 300": 1, "over 300": 4}, "percent_of_heat_by_branch": {"1": 18, "2": 22, "3": 24, "4": 6, "5": 4, "6": 3, "7 to 54": 23}, "modes_that_carry_the_most_heat": [{"branch": 3, "at": "q = (1/9, 0, −1/7)", "equivalent_wavevectors": 2, "frequency_cm-1": 18, "speed_km_per_s": 2.8, "lifetime_ps": 21, "percent_of_heat": 3.2}, {"branch": 3, "at": "q = (1/9, 1/7, −1/7)", "equivalent_wavevectors": 4, "frequency_cm-1": 22, "speed_km_per_s": 2.6, "lifetime_ps": 11, "percent_of_heat": 2.2}, {"branch": 3, "at": "q = (0, 0, 1/7)", "equivalent_wavevectors": 2, "frequency_cm-1": 12, "speed_km_per_s": 2.2, "lifetime_ps": 23, "percent_of_heat": 2.0}, {"branch": 2, "at": "q = (0, 1/7, 0)", "equivalent_wavevectors": 2, "frequency_cm-1": 11, "speed_km_per_s": 1.7, "lifetime_ps": 37, "percent_of_heat": 1.9}, {"branch": 3, "at": "q = (1/9, 0, 0)", "equivalent_wavevectors": 2, "frequency_cm-1": 22, "speed_km_per_s": 2.7, "lifetime_ps": 12, "percent_of_heat": 1.7}, {"branch": 3, "at": "q = (0, 1/7, 1/7)", "equivalent_wavevectors": 4, "frequency_cm-1": 20, "speed_km_per_s": 2.3, "lifetime_ps": 9.4, "percent_of_heat": 1.5}, {"branch": 2, "at": "q = (0, 0, 1/7)", "equivalent_wavevectors": 2, "frequency_cm-1": 10, "speed_km_per_s": 1.7, "lifetime_ps": 30, "percent_of_heat": 1.5}, {"branch": 3, "at": "q = (1/9, 1/7, 0)", "equivalent_wavevectors": 4, "frequency_cm-1": 27, "speed_km_per_s": 2.4, "lifetime_ps": 7.9, "percent_of_heat": 1.4}], "heat_capacity_weighted_anharmonic_linewidth_percent_of_frequency": 6.4, "cubic_forces_at_classical_thermal_displacements_percent_of_harmonic": 24, "four_phonon_percent_of_heat_carrying_phonons_scattering": 21, "tunnelling_percent_of_conductivity": 34}, "ground_state": {"method": "r²SCAN", "program": "dft", "energy_above_hull_meV_per_atom": 22, "magnetic_order": "none"}, "notes_on_the_results": {"notes": ["The direction of the lowest principal value lies 16° from the normal to a and b.", "The conductivity would be 19% higher without four-phonon scattering, and 1% lower in the relaxation-time approximation.", "Our own correction for the longest sound waves, which phono3py's mesh samples poorly, gives 8% of the conductivity.", "The grains' walls are taken to scatter every phonon. The conductivity in grains includes 0.30 W/(m K) of tunnelling, which was calculated again with the walls' scattering added to the modes' widths. The values by axis within one grain include tunnelling.", "Tunnelling isn't calculated again for the mean values without four-phonon scattering and with one isotope of each element, but is held at 0.29 W/(m K).", "By the fitted force constants, the lowest optical mode at Γ is 33 cm⁻¹, with 56% of its kinetic energy on Sn, 28% on F (18% on F3) and 16% on Zn; and the lowest mode of the waves that double the cell, at q = (0, 1/2, 1/2), is 19 cm⁻¹, with 55% of its kinetic energy on Sn, 26% on F and 19% on Zn. Under 40 cm⁻¹ the fit can be off by tens of cm⁻¹, and can hide a weak instability. A mode can be low because its atoms are heavy, so these shares needn't show which atom is held most loosely.", "At 300 K its phonons are strongly damped. Heat then also shifts their frequencies, which is left out, and can change the value by a third or more.", "A separate calculation of its harmonic spectrum, by frozen waves, found no imaginary mode at its own wavevectors."]}, "run_times": {"this_property": ["Drawing of randomly displaced supercells: 2 s on 4 vCPUs (AMD EPYC).", "r²SCAN single point, 70 runs: from 8 s (90 atoms, 2 k-points) to 24 s (90 atoms, 2×2×2 k-mesh) on 16 vCPUs, summing to 14 min.", "r²SCAN single point, 12 runs: from 17 s to 21 s (both of those: 54 atoms, 4 k-points) on 4 vCPUs (AMD EPYC), summing to 3.9 min.", "r²SCAN DFPT permittivity and Born charges with their ground state (18 atoms, 36 k-points, further k-points of its own for the field's response): 15 s on 16 vCPUs (AMD EPYC).", "phono3py and FourPhonon, phonon Boltzmann transport with three-phonon scattering and randomly sampled four-phonon processes, after a fit of force constants to given forces (18 atoms, 441 three-phonon q-points): 7.6 min on 16 vCPUs (AMD EPYC).", "Together these used 6.2 vCPU-hours."]}}